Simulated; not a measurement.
{"formula": "YbPt3Ga2", "space_group": "P6/mmm", "property": "relaxed structure and formation energy", "method": {"name": "r²SCAN", "program": "our DFT code", "known_error": "On alloys and other crystals with few anions or none in our tests, it missed measured formation enthalpies by 0.05 eV per atom and volumes by 1.5% on average. Its competing phases and elements may have used any of our builds. Put on one zero, their energies agreed within 0.13 meV per atom in nine of ten, but about one magnetic run in fifty ended in another state."}, "notes": ["A learned potential took the relaxation's first steps, and DFT finished it. No distortion of lower symmetry was looked for, except any that an order of spins or orbitals brings, so the crystal may be unstable against one.", "The values with spin–orbit coupling rest on a further run, with no atom moved. All the others leave it out. In our tests on six compounds, our DFT code and VASP differed by 0.01 eV per atom on average in the coupling's effect on the formation energy.", "The hull is built from a list of measured and predicted phases of these elements, in the same method. Most of those were relaxed by a learned potential and then loosely by DFT, which in a few left the potential's cell as it was.", "In our tests the cohesive energies of 22 transition metals missed by 0.4 eV per atom on average, and a compound carries its elements' errors in proportion.", "The states at the Fermi level are averaged over about 0.1 eV.", "The formation energy is relative to fcc Yb, fcc Pt and α-Ga.", "r²SCAN binds trivalent Yb too weakly, by about 0.6 eV for each Yb atom beyond its usual error, and divalent YbCl₂ by 0.4, in our tests against measurement. It also puts Yb's filled 4f levels too high, which narrows the gap of a compound of divalent Yb or closes it."], "structure": {"cell": {"a": 5.553, "c": 3.966}, "sites": [["Yb", "1a", 0, 0, 0], ["Pt", "3g", 0.5, 0, 0.5], ["Ga", "2c", "1/3", "2/3", 0]], "relaxed_in": "r²SCAN", "before_relaxation": {"source": "a calculated one from the Open Quantum Materials Database", "space_group": "P6/mmm", "cell": {"a": 5.607, "c": 3.987}, "sites": [["Yb", "1a", 0, 0, 0], ["Pt", "3g", 0.5, 0, 0.5], ["Ga", "2c", "1/3", "2/3", 0]]}}, "values": {"formation_energy_eV_per_atom": -0.953, "energy_above_hull_meV_per_atom": 3, "cohesive_energy_eV_per_atom": 5.08, "band_gap_eV": 0.0, "states_at_fermi_level_per_eV_per_atom": 0.46, "unenhanced_sommerfeld_coefficient_mJ_per_K2_per_mol_of_atoms": 1.07, "density_g_per_cm3": 14.08, "volume_Å3_per_atom": 17.65, "magnetic_order": "none", "formation_energy_with_spin_orbit_eV_per_atom": -0.926, "band_gap_with_spin_orbit_eV": 0.0, "states_at_fermi_level_with_spin_orbit_per_eV_per_atom": null, "dimensions_of_bonding": 3, "is_polar": false, "nearest_neighbours_Å": {"Pt–Ga": 2.55, "Yb–Ga": 3.21}, "neighbours": {"Yb": "6 Ga at 3.21 Å, 12 Pt at 3.41 Å and 2 Yb at 3.97 Å", "Pt": "4 Ga at 2.55 Å, 4 Pt at 2.78 Å and 4 Yb at 3.41 Å [icosahedron]", "Ga": "6 Pt at 2.55 Å, 3 Yb at 3.21 Å and 3 Ga at 3.21 Å"}, "lowest_mixture_of_other_formulas": [{"formula": "YbPt2Ga", "space_group": "R-3m", "share_of_atoms": 0.667, "formation_energy_eV_per_atom": -1.08, "structure_is_by_analogy": true}, {"formula": "PtGa", "space_group": "P6_3/mmc", "share_of_atoms": 0.333, "formation_energy_eV_per_atom": -0.708, "structure_is_from": "Alexandria"}], "energy_above_that_mixture_meV_per_atom": 3}, "notes_on_the_results": {"notes": ["Another structure of this formula, one built by analogy with a form of YPt₃Ga₂, in space group P6_3/mmc, lies 1 meV per atom below the crystal, which counts as a tie, and its volume is about 4% smaller.", "The relaxed crystal is itself among the listed phases, one built by analogy with a form of NdPt₃Ga₂.", "No lower state came from starting with parallel or opposed spins."]}, "run_times": {"relaxation_and_ground_state": ["The learned potential PET-MAD, first guess at the structure, which DFT may not use (6 atoms): 22 s on 4 vCPUs (AMD EPYC).", "Our DFT code, r²SCAN single point, 9 runs: from 5 s (6 atoms, 441 k-points, light settings) to 27 s (6 atoms, 441 k-points, spin-polarised, light settings) on 4 vCPUs (Intel Xeon), summing to 2.1 min.", "Our DFT code, r²SCAN single point, 2 runs (12 atoms, spin-polarised, light settings): 7 s (216 k-points) and 18 s (240 k-points) on 16 vCPUs.", "Our DFT code, r²SCAN relaxation (6 atoms, 490 k-points, 4 steps): 13 s on 4 vCPUs (Intel Xeon).", "Our DFT code, r²SCAN single point (6 atoms, 441 k-points, spin-polarised, light settings): 34 s on 4 vCPUs (Intel Xeon).", "Our DFT code, r²SCAN single point with band energies (6 atoms, 490 k-points, bands at 185 k-points): 21 s on 4 vCPUs (Intel Xeon).", "Our DFT code, r²SCAN single point with density of states (6 atoms, 216 k-points, 1,728-point k-mesh for the density of states): 19 s on 4 vCPUs (Intel Xeon).", "Our DFT code, r²SCAN+SOC single point with density of states (6 atoms, 216 k-points, 1,728-point k-mesh for the density of states): 14 s on 16 vCPUs (Intel Xeon).", "Together these used 26 vCPU-minutes."]}}